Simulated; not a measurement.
{"formula": "YZr", "space_group": "Cmcm", "property": "optical response and colour of a metal", "method": {"name": "r²SCAN", "program": "dft", "known_error": "In our tests on 21 metals, its reflectance near 633 nm missed the measured one by 4 percentage points in the median, but by 19 to 28 in copper, TiN and AuAl₂, and in an earlier test by 38 in VN."}, "notes": ["The spectrum is that of independent particles, without local fields or spin–orbit coupling. The free electrons' damping isn't calculated, but taken as 0.1 eV. The transitions between bands are smeared by 0.1 eV, and their lifetimes, which would smooth peaks and dips, are left out.", "A reflectance is a flat surface's at normal incidence, and the colour is that of its mirror reflection in daylight. They and ε are means over polarisations. The film is free-standing and has that mean ε, and the sunlight is AM1.5G. The sphere is far smaller than the wavelength, and a value for a range is a mean over photon energy.", "The lowest plasmon is taken as the first energy at which ε₁ rises through zero with an ε₂ under 2, or under 5 if that zero is sharp. The strongest peak of energy loss can lie far higher. Over 8 eV ε₁ often grazes zero, so the plasmon can be many eV wide, and another zero could have counted. Its energy hasn't been tested against measurement."], "values": {"unscreened_plasma_energy_of_free_electrons_eV": 3.51, "least_unscreened_plasma_energy_over_polarisations_eV": 3.2, "polarisation_of_plasmon_and_onset": "along c", "lowest_plasmon_eV": 14.0, "interband_onset_eV": null, "reflectance_percent": {"450 nm": 58, "550 nm": 61, "633 nm": 60, "650 nm": 60}, "permittivity_at_633_nm": {"ε1": -1.7, "ε2": 29}, "interband_ε2": {"0.5 eV": 28, "0.75 eV": 25, "1 eV": 29, "1.25 eV": 32, "1.5 eV": 30, "2 eV": 28, "3 eV": 14, "5 eV": 3.9}, "plasmonic_quality_−ε1/ε2_at_633_nm": 0.06, "colour_CIELAB": {"L*": 82, "a*": -2, "b*": 2, "C*": 3}, "sunlight_absorbed_by_an_opaque_piece_percent": 41, "daylight_through_a_10_nm_film_percent": 17, "width_of_hyperbolic_range_eV": 0.0, "absorption_of_a_small_sphere_in_water_um2_per_um3": {"400 to 700 nm": 14, "700 to 1350 nm": 4.0}, "mean_interband_ε2_from_800_to_2500_nm": 29}, "structure": {"cell": {"a": 3.416, "b": 12.53, "c": 5.211}, "sites": [["Y", "4c", 0, 0.1734, 0.25], ["Zr", "4c", 0, 0.4485, 0.25]], "relaxed_in": "r²SCAN", "starting_structure": "a calculated one from the Alexandria database"}, "ground_state": {"method": "r²SCAN", "program": "dft", "energy_above_hull_meV_per_atom": 75, "magnetic_order": "none"}, "notes_on_the_results": {"notes": ["The free electrons' plasma energy is 3.51 eV (3.6 along a, 3.2 along b and 3.7 along c). The plasmon is given for light polarised along c, where the crystal conducts best. That polarisation's ε₁ first rises through zero at 0.63 eV, but with an ε₂ of 36 that is too damped to count as a plasmon. The lowest zero that is sharp, or has little loss, is the plasmon at 14.00 eV. By axis, the lowest plasmons are: 7.00 eV (a zero at 0.72 eV is too damped) along a, none under 8 eV (a zero at 0.48 eV is too damped) along b and none under 8 eV (a zero at 0.63 eV is too damped) along c.", "Up to 8 eV, the mean ε₂ of the transitions between bands has a local peak of 32 at 1.2 eV. For light polarised along c, the ε₂ of the transitions between bands is already over 1 at 0.3 eV, the lowest energy that is looked at, so no onset is given. A clear window, in which it stays under 1 just above the plasmon, is looked for only where the plasmon lies under 5 eV.", "At 633 nm, by axis, ε is 1.5 + 27i along a, −2.6 + 28i along b and −4.0 + 33i along c. Depending on the polarisation, it reflects 57% along a, 61% along b and 63% along c, a contrast of 6 points.", "The absorption of a small sphere of it in water has no strong, clear peak between 0.5 and 5 eV, but rises to 128 μm² per μm³ by 5 eV. The sphere's plasmon needs ε₁ near −3.5 and a small ε₂.", "From 7.01 eV to 7.55 eV, ε₁ is negative for one polarisation and positive for another, and that is the widest of several such stretches. But to count as hyperbolic it has to be larger in size than ε₂ in both, and no such range is 0.05 eV wide. Within that stretch it comes nearest at 7.20 eV, where ε is 0.83 + 2.5i along a, −0.93 + 2.7i along b and −0.93 + 2.3i along c.", "The remaining notes are on the crystal's structure and ground state.", "Another structure of this formula, one from OQMD in space group Pbcm, lies 10 meV per atom below the crystal."]}, "run_times": {"this_property": ["r²SCAN single point with independent-particle optics (4 atoms, 560 k-points, 280-point k-mesh for the optics, 76 bands, k·p interpolation between the k-points): 37 s on 4 vCPUs (AMD EPYC)."]}}